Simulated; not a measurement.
{"formula": "NiBO3", "space_group": "R-3c", "property": "plasma frequency and Fermi velocity", "method": {"name": "r²SCAN+U (U = 2.4 eV on Ni)", "program": "The DFT code and BoltzTraP2 26.3.1", "known_error": "In our tests on 28 metals, its plasma frequencies missed the measured ones by 13% in the median and were mostly too high, most of all in the magnets Fe and FeSn, at 1.7 and 2.6 times the measured."}, "notes": ["BoltzTraP2 interpolated the bands from 6000 irreducible k-points. The sums over the Fermi surface are at 300 K, without spin–orbit coupling. The plasma frequency is Drude's, unscreened. All electrons are taken to have one mean free path λ, which isn't calculated. Correlations that make electrons heavier are left out.", "These figures depend on the U, and this method can leave a real Mott insulator metallic.", "These are the figures of the magnetic order that is given, and can change much with that order.", "The remaining notes are on the crystal's structure and ground state.", "r²SCAN+U can choose the wrong magnetic order, or give one to a crystal that really has none."], "caution": "The crystal's structure or ground state is in some doubt; see the notes after the results.", "structure": {"cell": {"a": 4.531, "c": 14.175}, "sites": [["Ni", "6b", 0, 0, 0], ["B", "6a", 0, 0, 0.25], ["O", "18e", 0.3028, 0, 0.25]], "relaxed_in": "r²SCAN+U (U = 2.4 eV on Ni)", "starting_structure": "a calculated one from the Open Quantum Materials Database"}, "values": {"plasma_frequency_eV": 2.15, "rms_fermi_velocity_1e5_m_per_s": 2.72, "resistivity_times_mean_free_path_1e-16_ohm_m2": 30.9, "lowest_plasma_frequency_eV": 2.13, "highest_plasma_frequency_eV": 2.19, "resistivity_times_mean_free_path_along_best_axis_1e-16_ohm_m2": 30.7, "resistivity_times_mean_free_path_along_worst_axis_1e-16_ohm_m2": 31.5, "spin_polarisation_of_current_percent": 100}, "ground_state": {"method": "r²SCAN+U", "program": "dft", "energy_above_hull_meV_per_atom": 80, "magnetic_order": "ferromagnetic"}, "notes_on_the_results": {"notes": ["The plasma frequency is 2.13 eV in the ab plane and 2.19 along c, with a root mean square of 2.15.", "The resistivity times λ is 30.7 × 10⁻¹⁶ Ω m² in the ab plane and 31.5 along c, with a harmonic mean of 30.9.", "The mean plasma frequency is 2.15 eV for the majority spin and 0.00 eV for the minority spin, which add in squares. In these sums the two spins have 0.20 and 0.00 states per eV and atom. With one relaxation time, the current's spin polarisation is 100%, in favour of the majority spin.", "The remaining notes are on the crystal's structure and ground state.", "The crystal comes out as a metal with its U, which suits insulators: a U favours moments, and an order of charges or orbitals that would open a gap can be missed."]}, "run_times": {"this_property": ["r²SCAN+U single point with band energies, 17 runs (10 atoms, 1,600 k-points, spin-polarised): from 14 s (bands at 94 k-points) to 64 s (bands at 857 k-points) on 16 vCPUs (AMD EPYC), summing to 7.0 min.", "BoltzTraP2, band interpolation and Boltzmann transport, 4 runs (10 atoms, 7 bands): from 4 s (280 irreducible k-points) to 27 s (2,000 irreducible k-points) on 4 vCPUs (AMD EPYC), summing to 42 s.", "BoltzTraP2, band interpolation and Boltzmann transport (10 atoms, 7 bands, 6,000 irreducible k-points): 2.6 min on 32 vCPUs (AMD EPYC).", "Together these used 3.3 vCPU-hours."]}}